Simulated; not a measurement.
{"formula": "BaAuSn4", "space_group": "Cmcm", "property": "Bader charges", "method": {"name": "r²SCAN, with Bader's analysis of the density", "program": "our DFT code", "known_error": "In our tests on over 100 crystals, our DFT code's and VASP's mean charges of an element differed by 0.01 e in the median, and by about 0.3 e at most, in perchlorates, where our DFT code's match a calculation with all the electrons."}, "notes": ["Sites are numbered by element in the order of the structure's list, and are given only where an element's atoms differ by 0.05 e or more.", "A Bader charge is not an oxidation state: in a salt it's usually smaller, and in an alloy it also counts how the atoms share the space.", "Our own script averages the atoms' charges, and gives any maximum of the density on a bond between two like atoms of a non-metal or metalloid to those atoms.", "Electrons between the atoms, as in an electride, count as an atom's unless the density has a maximum there.", "The values leave out spin–orbit coupling.", "The remaining notes are on the crystal's structure and ground state.", "r²SCAN puts grey tin, the reference for Sn, about 0.1 eV per atom too far below white tin, the metal (against the real difference in Mehl et al., arXiv:2010.07168). So a metal's formation energy can be about 0.1 eV too high for each Sn atom, as our fit to measured intermetallics also finds, with a wide scatter. That changes its energy above the hull only where elemental Sn is a competing phase."], "caution": "The crystal's structure or ground state is in some doubt; see the notes after the results.", "values": {"mean_charges_e": {"Ba": 1.21, "Au": -0.99, "Sn": -0.06}, "charges_of_unlike_sites_e": {"Sn1": -0.42, "Sn2": -0.07, "Sn3": 0.13}, "mean_basin_volumes_Å3": {"Ba": 27.7, "Au": 26.0, "Sn": 29.9}}, "structure": {"cell": {"a": 4.569, "b": 21.995, "c": 6.904}, "sites": [["Ba", "4c", 0, 0.392, 0.25], ["Au", "4c", 0, 0.6918, 0.25], ["Sn", "4a", 0, 0, 0], ["Sn", "4c", 0, 0.564, 0.25], ["Sn", "8f", 0, 0.1983, 0.0123]], "relaxed_in": "r²SCAN", "starting_structure": "a calculated one from the Alexandria database"}, "ground_state": {"method": "r²SCAN", "program": "our DFT code", "energy_above_hull_meV_per_atom": 128, "magnetic_order": "none"}, "notes_on_the_results": {"notes": ["The remaining notes are on the crystal's structure and ground state.", "The crystal's relaxation moved far from the starting structure."]}, "run_times": {"this_property": ["Our DFT code, r²SCAN single point with Bader charges (12 atoms, 288 k-points): 21 s on 16 vCPUs (Intel Xeon)."]}}